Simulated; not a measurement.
{"material": "ScIr on GaAs(001)", "family": "metallic compounds on III–V and II–VI semiconductors", "design": {"semiconductor": "GaAs", "face": "(001)", "contact": "ScIr"}, "name": "ScIr on GaAs(001)", "semiconductor": "GaAs", "semiconductor_face": "(001)", "contact": "ScIr", "contact_structure": "relaxed from COD 1537629", "contact_space_group": "Pm-3m", "spin": "none, so any magnetic order is left out", "terminating_element": null, "segregated_element": null, "method": "Periodic cells of alternating semiconductor and contact, each with two interfaces and its own orientation of the contact, which takes the strain. The learned potential PET-MAD chose each cell's endings and arrangement. Our DFT code then relaxed all but the semiconductor's middle in r²SCAN (PAW, 480 eV). A barrier joins r²SCAN's Fermi level to the bulk's HSE06 band edges through the electrostatic potential in that middle, with spin–orbit coupling in the valence edge. It and the interface energy are means of the cell's two interfaces. The interface energy is against the bulk semiconductor and the strained contact, whose strain energy is the learned potential's, at the chemical potentials given, which are in the middle of any range that is left free, and against the pure element for any added atoms. That with no reservoir has each cell at the potentials that favour it least, of those that the two crystals allow. A relaxation has settled once its forces are under 0.12 eV/Å and the next step promises under 0.03 eV, or once they are under 0.35 eV/Å and two steps have gained under 0.03 eV.", "check_against_measurements": {"summary": "This method failed its comparison with measurements on such contacts. Against 47 published barriers of cleanly laid contacts on III–V crystals, nearly all pure metals and two on an antimony-covered face, it was 0.30 eV off (root mean square), and 0.19 eV too low on average. The difference between two contacts on one crystal was 0.22 eV off, which is worse than the 0.17 eV of predicting none, though the difference between two semiconductors under one metal did beat that. These compounds, the ordered alloys and interface energies are unchecked. So these values are this method's, and aren't known to be a real contact's.", "properties": {}}, "notes": ["with one cell, the barrier is that of the arrangement found, and another search could give a different one", "arsenic's chemical potential is against its layers as r²SCAN relaxed them, which lie much further apart than in grey arsenic", "every interface is clean and at 0 K; the search lets the outer 3 to 4 Å of each crystal mix, which for a reactive metal can take up most or all of the contact, as that may be only 11 Å thick", "the search is short and can miss the lowest arrangement, and the barriers have no image lowering or band bending", "the k-mesh is shifted to leave out the zone's centre, so states at a band's very edge aren't sampled; a negative barrier means that the Fermi level lies in the band, and its size is rough", "VASP supplied the band edges' small steps from the k-mesh to the true extrema, and the spin–orbit shift"], "caution": "Some of these results are doubtful; see the notes after them.", "electron_barrier_eV": 0.49, "hole_barrier_eV": 0.74, "hse06_band_gap_eV": 1.23, "interface_energy_J_per_m2": 0.38, "interface_energy_with_no_reservoir_J_per_m2": 1.79, "values_are": "means over the cells", "cells_without_a_result": 0, "barrier_standard_error_eV": 0.14, "barrier_standard_error_is": "from the 0.14 eV by which such a contact's cells usually scatter", "chemical_potentials_against_the_elements_eV": {"Ga": -0.45, "As": -0.45, "Sc": -1.14, "Ir": -1.14}, "cells": [{"contact_face": "(100)", "contact_strains_percent": [-1.3, -1.3], "area_angstrom2": 80.4, "formula": "As46Ga40Ir32Sc42", "electron_barrier_eV": 0.49, "hole_barrier_eV": 0.74, "interface_energy_J_per_m2": 0.38, "k_mesh": [4, 4, 1], "largest_force_eV_per_angstrom": 0.06, "relaxation_settled": true, "thickest_mixed_layer_angstrom": 1.4, "contact_atoms": 74, "contact_atoms_over_3.6_angstrom_from_the_semiconductors": 50, "structure_from_the_learned_potential": {"lattice_angstrom": [[4.01, 8.019, 0.0], [-8.019, 4.01, 0.0], [0.721, 0.867, 40.369]], "species": ["Sc", "Sc", "Sc", "Sc", "Sc", "Sc", "Sc", "Sc", "Ir", "Ir", "Ir", "Ir", "Ir", "Ir", "Ir", "Ir", "Sc", "Sc", "Sc", "Sc", "Sc", "Sc", "Sc", "Sc", "As", "As", "As", "As", "As", "Sc", "Ga", "Ga", "Ga", "Ga", "Ga", "As", "As", "As", "As", "As", "Ga", "Ga", "Ga", "Ga", "Ga", "As", "As", "As", "As", "As", "Ga", "Ga", "Ga", "Ga", "Ga", "As", "As", "As", "As", "As", "Ga", "Ga", "Ga", "Ga", "Ga", "As", "As", "As", "As", "As", "Ga", "Ga", "Ga", "Ga", "Ga", "As", "As", "As", "As", "As", "Ga", "Ga", "Ga", "Ga", "Ga", "As", "As", "As", "As", "As", "Ga", "Ga", "Ga", "Ga", "Ga", "As", "As", "As", "As", "As", "Ga", "Ga", "Ga", "Ga", "Ga", "Sc", "As", "As", "As", "As", "As", "As", "Sc", "Sc", "Sc", "Sc", "Sc", "Sc", "Sc", "Sc", "Ir", "Ir", "Ir", "Ir", "Ir", "Ir", "Ir", "Ir", "Sc", "Sc", "Sc", "Sc", "Sc", "Sc", "Sc", "Sc", "Ir", "Ir", "Ir", "Ir", "Ir", "Ir", "Ir", "Ir", "Sc", "Sc", "Sc", "Sc", "Sc", "Sc", "Sc", "Sc", "Ir", "Ir", "Ir", "Ir", "Ir", "Ir", "Ir", "Ir"], "cartesian_positions_angstrom": [[-4.836, 5.969, -16.71], [-2.822, 9.98, -16.7], [-1.816, 6.967, -16.7], [2.178, 4.964, -16.697], [1.195, 7.987, -16.683], [-0.813, 3.94, -16.682], [-3.811, 2.952, -16.654], [0.17, 0.968, -16.653], [0.177, 5.959, -15.051], [3.172, 6.978, -15.025], [-2.772, 4.938, -15.016], [-3.818, 8.005, -14.995], [-5.841, 3.934, -14.98], [1.135, 2.995, -14.999], [-0.803, 8.962, -14.967], [-1.82, 1.967, -14.949], [-4.82, 6.003, -13.556], [-2.756, 9.904, -13.394], [1.101, 7.935, -13.39], [-1.866, 6.917, -13.372], [2.212, 5.055, -13.349], [-0.765, 4.016, -13.287], [0.207, 0.812, -13.273], [-3.887, 3.073, -13.225], [-1.861, 1.919, -12.044], [1.365, 2.925, -11.909], [0.0, 6.205, -11.489], [-4.251, 10.569, -11.364], [-3.631, 5.429, -11.268], [-4.02, 8.015, -10.594], [-1.472, 9.965, -10.451], [-5.815, 5.815, -9.914], [1.848, 6.182, -9.885], [-2.91, 2.024, -9.834], [-1.755, 5.882, -9.796], [-2.005, 8.072, -8.635], [-6.028, 3.803, -8.633], [-5.924, 8.013, -8.55], [1.915, 8.118, -8.469], [-1.965, 3.891, -8.462], [4.014, 8.019, -7.165], [-4.044, 4.045, -7.13], [-3.966, 8.065, -7.058], [0.021, 3.938, -7.069], [-0.03, 8.022, -7.044], [-4.032, 2.033, -5.681], [-4.01, 6.029, -5.691], [-4.004, 10.064, -5.681], [0.03, 1.954, -5.677], [-0.01, 5.982, -5.691], [2.005, 6.015, -4.253], [-2.005, 2.005, -4.253], [-2.005, 6.015, -4.253], [-2.005, 10.024, -4.253], [-6.015, 6.015, -4.253], [2.005, 8.019, -2.835], [-2.005, 4.01, -2.835], [-2.005, 8.019, -2.835], [-6.015, 4.01, -2.835], [2.005, 4.01, -2.835], [-4.01, 8.019, -1.418], [4.01, 8.019, -1.418], [0.0, 4.01, -1.418], [0.0, 8.019, -1.418], [-4.01, 4.01, -1.418], [-4.01, 10.024, 0.0], [0.0, 2.005, 0.0], [0.0, 6.015, 0.0], [-4.01, 2.005, 0.0], [-4.01, 6.015, 0.0], [-2.005, 6.015, 1.418], [-2.005, 10.024, 1.418], [-6.015, 6.015, 1.418], [2.005, 6.015, 1.418], [-2.005, 2.005, 1.418], [-2.005, 8.019, 2.835], [-6.015, 4.01, 2.835], [2.005, 4.01, 2.835], [2.005, 8.019, 2.835], [-2.005, 4.01, 2.835], [0.0, 4.01, 4.253], [0.0, 8.019, 4.253], [-4.01, 4.01, 4.253], [-4.01, 8.019, 4.253], [0.0, 0.0, 4.253], [-0.047, 5.996, 5.686], [-3.966, 2.01, 5.632], [-4.013, 6.028, 5.667], [-4.005, 10.008, 5.704], [0.014, 2.018, 5.708], [-1.919, 10.0, 7.049], [1.955, 6.029, 7.085], [-5.978, 6.001, 7.11], [-2.009, 2.046, 7.102], [-2.059, 6.052, 7.125], [1.963, 8.044, 8.473], [-5.986, 3.966, 8.474], [-1.899, 8.041, 8.552], [-2.219, 4.052, 8.58], [-5.996, 7.998, 8.586], [-4.031, 11.432, 9.61], [-3.814, 9.004, 9.686], [-0.204, 4.186, 9.835], [0.104, 7.988, 10.067], [-4.199, 3.749, 10.136], [-5.861, 7.618, 11.324], [0.412, 5.958, 11.519], [-0.022, 9.812, 11.754], [-0.434, 2.652, 11.81], [3.788, 8.1, 11.94], [-4.786, 5.21, 12.014], [-3.483, 8.703, 12.143], [-2.123, 10.825, 13.536], [-1.061, 7.799, 13.611], [-3.148, 3.831, 13.728], [1.903, 8.963, 13.738], [2.781, 5.96, 13.754], [-0.123, 4.713, 13.848], [-6.993, 5.74, 13.875], [-4.05, 6.846, 13.954], [-0.132, 9.855, 15.346], [-3.054, 8.906, 15.377], [0.87, 6.896, 15.374], [-2.064, 5.815, 15.386], [1.902, 3.849, 15.394], [3.913, 7.823, 15.426], [-1.135, 2.792, 15.456], [-5.09, 4.756, 15.472], [-1.106, 7.856, 17.063], [-2.106, 10.83, 17.082], [2.912, 5.845, 17.077], [1.893, 8.84, 17.091], [-3.109, 3.813, 17.108], [-0.091, 4.831, 17.107], [-4.095, 6.848, 17.113], [0.911, 1.811, 17.119], [-2.098, 5.837, 18.734], [-1.096, 2.823, 18.745], [1.915, 3.832, 18.728], [-5.105, 4.83, 18.765], [-0.102, 9.839, 18.762], [0.902, 6.838, 18.732], [3.911, 7.835, 18.754], [-3.107, 8.842, 18.758], [-3.103, 3.828, 20.399], [1.908, 8.838, 20.39], [0.906, 1.82, 20.396], [-2.103, 10.846, 20.393], [-1.1, 7.836, 20.387], [-0.096, 4.83, 20.386], [2.908, 5.835, 20.385], [-4.105, 6.834, 20.389], [-2.102, 5.826, 22.037], [-1.098, 2.825, 22.026], [1.909, 3.821, 22.012], [-5.108, 4.832, 22.056], [-0.092, 9.846, 22.046], [0.906, 6.834, 22.023], [3.915, 7.842, 22.039], [-3.106, 8.84, 22.046]]}, "structure_relaxed_in_r2scan": {"lattice_angstrom": [[4.01, 8.019, 0.0], [-8.019, 4.01, 0.0], [0.707, 0.875, 40.471]], "species": ["Sc", "Sc", "Sc", "Sc", "Sc", "Sc", "Sc", "Sc", "Ir", "Ir", "Ir", "Ir", "Ir", "Ir", "Ir", "Ir", "Sc", "Sc", "Sc", "Sc", "Sc", "Sc", "Sc", "Sc", "As", "As", "As", "As", "As", "Sc", "Ga", "Ga", "Ga", "Ga", "Ga", "As", "As", "As", "As", "As", "Ga", "Ga", "Ga", "Ga", "Ga", "As", "As", "As", "As", "As", "Ga", "Ga", "Ga", "Ga", "Ga", "As", "As", "As", "As", "As", "Ga", "Ga", "Ga", "Ga", "Ga", "As", "As", "As", "As", "As", "Ga", "Ga", "Ga", "Ga", "Ga", "As", "As", "As", "As", "As", "Ga", "Ga", "Ga", "Ga", "Ga", "As", "As", "As", "As", "As", "Ga", "Ga", "Ga", "Ga", "Ga", "As", "As", "As", "As", "As", "Ga", "Ga", "Ga", "Ga", "Ga", "Sc", "As", "As", "As", "As", "As", "As", "Sc", "Sc", "Sc", "Sc", "Sc", "Sc", "Sc", "Sc", "Ir", "Ir", "Ir", "Ir", "Ir", "Ir", "Ir", "Ir", "Sc", "Sc", "Sc", "Sc", "Sc", "Sc", "Sc", "Sc", "Ir", "Ir", "Ir", "Ir", "Ir", "Ir", "Ir", "Ir", "Sc", "Sc", "Sc", "Sc", "Sc", "Sc", "Sc", "Sc", "Ir", "Ir", "Ir", "Ir", "Ir", "Ir", "Ir", "Ir"], "cartesian_positions_angstrom": [[-4.822, 5.965, -16.748], [-2.802, 9.977, -16.725], [-1.796, 6.965, -16.729], [2.199, 4.97, -16.748], [1.21, 7.985, -16.704], [-0.801, 3.945, -16.715], [-3.798, 2.953, -16.69], [0.182, 0.96, -16.7], [0.2, 5.966, -15.074], [3.201, 6.98, -15.053], [-2.768, 4.954, -15.036], [-3.791, 7.99, -15.048], [-5.834, 3.941, -15.024], [1.167, 2.985, -15.076], [-0.788, 8.958, -14.995], [-1.8, 1.956, -14.979], [-4.823, 6.011, -13.555], [-2.75, 9.917, -13.418], [1.133, 7.903, -13.343], [-1.833, 6.919, -13.377], [2.215, 4.994, -13.446], [-0.735, 4.026, -13.304], [0.226, 0.867, -13.31], [-3.861, 3.073, -13.32], [-1.872, 1.962, -12.021], [1.375, 2.94, -11.852], [-0.089, 6.19, -11.41], [-4.476, 10.6, -11.551], [-3.707, 5.443, -11.221], [-4.09, 8.064, -10.635], [-1.39, 9.867, -10.433], [-5.84, 5.879, -9.827], [1.809, 6.185, -9.88], [-2.895, 1.997, -9.799], [-1.846, 5.882, -9.755], [-2.026, 8.067, -8.592], [-6.044, 3.798, -8.644], [-5.935, 8.063, -8.479], [1.925, 8.1, -8.435], [-1.991, 3.886, -8.428], [4.034, 8.012, -7.155], [-4.077, 4.039, -7.123], [-3.965, 8.084, -7.033], [-0.001, 3.948, -7.049], [-0.044, 8.01, -7.036], [-4.034, 2.03, -5.668], [-4.016, 6.03, -5.679], [-4.001, 10.074, -5.649], [0.026, 1.957, -5.665], [-0.01, 5.986, -5.668], [2.005, 6.015, -4.253], [-2.005, 2.005, -4.253], [-2.005, 6.015, -4.253], [-2.005, 10.024, -4.253], [-6.015, 6.015, -4.253], [2.005, 8.019, -2.835], [-2.005, 4.01, -2.835], [-2.005, 8.019, -2.835], [-6.015, 4.01, -2.835], [2.005, 4.01, -2.835], [-4.01, 8.019, -1.418], [4.01, 8.019, -1.418], [0.0, 4.01, -1.418], [0.0, 8.019, -1.418], [-4.01, 4.01, -1.418], [-4.01, 10.024, 0.0], [0.0, 2.005, 0.0], [0.0, 6.015, 0.0], [-4.01, 2.005, 0.0], [-4.01, 6.015, 0.0], [-2.005, 6.015, 1.418], [-2.005, 10.024, 1.418], [-6.015, 6.015, 1.418], [2.005, 6.015, 1.418], [-2.005, 2.005, 1.418], [-2.005, 8.019, 2.835], [-6.015, 4.01, 2.835], [2.005, 4.01, 2.835], [2.005, 8.019, 2.835], [-2.005, 4.01, 2.835], [0.0, 4.01, 4.253], [0.0, 8.019, 4.253], [-4.01, 4.01, 4.253], [-4.01, 8.019, 4.253], [0.0, 0.0, 4.253], [-0.052, 5.998, 5.671], [-3.961, 2.012, 5.619], [-4.016, 6.027, 5.655], [-4.007, 10.009, 5.695], [0.021, 2.016, 5.697], [-1.914, 9.995, 7.037], [1.946, 6.039, 7.074], [-5.975, 6.009, 7.11], [-2.002, 2.043, 7.086], [-2.062, 6.052, 7.111], [1.963, 8.055, 8.462], [-5.985, 3.968, 8.45], [-1.89, 8.034, 8.534], [-2.209, 4.044, 8.542], [-5.997, 8.015, 8.558], [-4.031, 11.417, 9.604], [-3.828, 8.988, 9.655], [-0.206, 4.172, 9.822], [0.109, 7.981, 10.062], [-4.191, 3.757, 10.106], [-5.864, 7.628, 11.308], [0.41, 5.943, 11.495], [-0.028, 9.827, 11.7], [-0.457, 2.656, 11.793], [3.798, 8.098, 11.935], [-4.764, 5.233, 11.963], [-3.47, 8.683, 12.089], [-2.129, 10.805, 13.539], [-1.081, 7.815, 13.639], [-3.196, 3.847, 13.744], [1.892, 8.968, 13.746], [2.797, 5.957, 13.734], [-0.131, 4.727, 13.835], [-6.977, 5.737, 13.856], [-4.047, 6.86, 13.939], [-0.126, 9.858, 15.377], [-3.063, 8.899, 15.4], [0.878, 6.882, 15.37], [-2.075, 5.825, 15.405], [1.907, 3.844, 15.408], [3.908, 7.825, 15.42], [-1.126, 2.806, 15.44], [-5.101, 4.783, 15.483], [-1.099, 7.856, 17.075], [-2.109, 10.838, 17.092], [2.907, 5.852, 17.078], [1.895, 8.848, 17.093], [-3.113, 3.824, 17.112], [-0.096, 4.836, 17.104], [-4.096, 6.854, 17.13], [0.908, 1.818, 17.119], [-2.098, 5.84, 18.759], [-1.098, 2.828, 18.762], [1.908, 3.839, 18.749], [-5.11, 4.836, 18.782], [-0.102, 9.846, 18.778], [0.902, 6.841, 18.75], [3.908, 7.844, 18.768], [-3.109, 8.85, 18.775], [-3.105, 3.833, 20.435], [1.906, 8.844, 20.425], [0.906, 1.828, 20.427], [-2.102, 10.852, 20.432], [-1.099, 7.843, 20.422], [-0.096, 4.834, 20.42], [2.907, 5.84, 20.414], [-4.109, 6.84, 20.428], [-2.1, 5.833, 22.087], [-1.101, 2.831, 22.076], [1.905, 3.828, 22.067], [-5.11, 4.834, 22.102], [-0.088, 9.85, 22.098], [0.906, 6.842, 22.072], [3.914, 7.848, 22.08], [-3.101, 8.846, 22.09]]}}], "notes_on_the_results": {"notes": ["in cell 1 the two interfaces together are rich in the semiconductor's anions, as the search could choose among a face's endings and add atoms; a real contact with fewer to draw on could have another barrier", "the search could add or remove atoms at the chemical potentials given, as if from a reservoir, and the interface energy includes what that gained; had the two crystals been their only source, with pure elements left over, the same cells would give 1.79 J/m², or less if those elements reacted in turn", "the calculated gap is 0.2 to 0.4 eV narrower than the measured one"]}, "run_times": ["structure search with the learned potential PET-MAD, 3 runs (152 to 168 atoms): 452 to 614 s each on 16 vCPUs (AMD EPYC, Intel Xeon).", "r²SCAN relaxation in our DFT code (160 atoms): 303 s on 16 vCPUs (AMD EPYC).", "r²SCAN single point in our DFT code (160 atoms): 570 s on 60 vCPUs (AMD EPYC)."]}